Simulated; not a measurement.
{"formula": "Ba2ZrO4", "space_group": "I4/mmm", "property": "point defect", "of": {"defect": "interstitial Ba"}, "method": {"name": "HSE06 supercell at one k-point, with the atoms held where r²SCAN left them after a search in PBEsol, and corrected for its size", "program": "VASP 6.6.1, with our DFT code for the band gap and the permittivities, and pydefect 0.10.1 for the correction", "known_error": "This sort of defect wasn't checked systematically, but donors' levels deeper than 0.1 eV were 0.3 eV from measured ones on average, and anion vacancies' 0.5 eV."}, "notes": ["Charges from +2 to 0 were calculated, in a supercell of 63 atoms whose images lie 11.2 Å apart. There, at one mean-value k-point, away from Γ, VASP relaxed five defect structures with PBEsol, and then, with r²SCAN, the best at each charge that the defect held. A relaxation stops, often at its first step in the second functional, once it is predicted to gain under 4 meV more in the first or 8 meV in the second, and that gain is counted. One that runs out of steps may have up to 50 meV left. The size correction (after Kumagai and Oba) uses a static permittivity of 20 to 44 by axis.", "Only its likeliest places were calculated, so a lower one may have been missed. Only the nearest neighbours are listed, so longer bonds may be left out.", "The remaining notes are on the crystal's structure and ground state.", "The gap in r²SCAN is typically 20 to 30% too narrow, by our tests."], "caution": "Some of these results are doubtful; see the notes after them.", "structure": {"cell": {"a": 4.196, "c": 13.474}, "sites": [["Ba", "4e", 0, 0, 0.3527], ["Zr", "2a", 0, 0, 0], ["O", "4c", 0, 0.5, 0], ["O", "4e", 0, 0, 0.1572]], "relaxed_in": "r²SCAN", "starting_structure": "a calculated one from the Materials Project"}, "values": {"host_band_gap_eV": 4.6, "stable_charges": null, "transition_levels": [{"charges": "+2/+1", "above_valence_band_eV": null, "below_conduction_band_eV": null}, {"charges": "+1/0", "above_valence_band_eV": null, "below_conduction_band_eV": null}]}, "ground_state": {"method": "r²SCAN", "program": "our DFT code", "energy_above_hull_meV_per_atom": 0, "magnetic_order": "none"}, "notes_on_the_results": {"notes": ["VASP then ran HSE06 on four of the defect's structures and on the perfect cell, with the atoms held. Those are the states that were stable in r²SCAN or might become so, and the hybrid hasn't tested any other charge. The valence-band top is the perfect cell's highest level, moved by r²SCAN's step from its k-point to the true top, and the gap of 4.6 eV is HSE06's by our DFT code.", "As the Fermi level rises through the gap, the defect's charge seems to go from +2 to +1, then 0. (+2/+1) isn't settled: at a charge of +1, the study in r²SCAN, with self-interaction taken out, traps its electron, and the hybrid binds it less than that study does, and by under 0.6 eV if at all, on a structure from that study. Whatever that state's energy, the charges +2 and 0 cross 4.45 eV above the valence-band top and 0.15 eV below the conduction-band bottom. (+1/0) isn't settled: at a charge of +1, the study in r²SCAN, with self-interaction taken out, traps its electron, and the hybrid binds it less than that study does, and by under 0.6 eV if at all, on a structure from that study. The charge of 0 may not be stable at all, since the state at a charge of +1 may lie lower. No negative state was found to be stable in the gap.", "Counting from the valence-band top, the study from r²SCAN's energies, in the same gap, has (+2/+1) at 4.20 eV; (+1/0) not settled. That study's energy at a charge of +1 isn't plain r²SCAN's, whose self-interaction tends to spread a carrier. The trapped electron's energy is taken from its orbital, as calculated in the same structure without that carrier. Not all of that study's levels are settled.", "At a charge of +2, it has 6 O at 2.58 to 2.95 Å and 4 Ba at 3.00 Å. At a charge of 0, it has 6 O at 2.72 to 2.88 Å and 4 Ba at 3.00 Å.", "With self-interaction taken out, the study in r²SCAN traps an electron 0.40 eV from the conduction-band bottom, at a charge of +1. Methods can differ by half an eV or more on such a carrier, even on one structure.", "No run was made at a negative charge, since the search stops where PBEsol shows no level of the defect's own for more electrons, so such a state isn't ruled out.", "These further numbers aren't settled. A state at a charge of +1 isn't counted, since a carrier is bound less than in r²SCAN with its self-interaction taken out. If it is counted, then by HSE06's own states, at +2, +1 and 0, (+2/+1) lies 0.18 eV below the conduction-band bottom, and (+1/0) lies 0.13 eV below the conduction-band bottom.", "HSE06 often makes so wide a gap too narrow, by a few tenths of an eV or, in the widest, by over 2 eV, so levels may lie further from one edge or both than is given, and one just inside the true gap may be missed."]}, "run_times": {"this_property": ["Our DFT code, r²SCAN single point (7 atoms, 72 k-points): 6 s on 4 vCPUs (AMD EPYC).", "Our DFT code, HSE06 single point with band energies (7 atoms, 75 k-points, bands at 3 k-points): 19 s on 16 vCPUs (AMD EPYC).", "Our DFT code, r²SCAN single point with band energies (7 atoms, 147 k-points, bands at 4 k-points): 6 s on 4 vCPUs (AMD EPYC).", "Our DFT code, r²SCAN DFPT Γ-point phonons, permittivity and Born charges with their ground state (7 atoms, 72 k-points, 72-point k-mesh for the density and further k-points of its own for the field's response): 48 s on 4 vCPUs (Intel Xeon Platinum 8259CL).", "pydefect, finite-size charge corrections, 14 runs: 2 to 3 s each on 4 vCPUs, summing to 32 s.", "Its runs, timed or not, include those on the perfect crystal, and the semilocal search for the defect's structures."]}}